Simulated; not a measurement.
{"material": "amorphous SiO₂/largely crystalline HfO₂ with an oxide layer of 75% Ge and 25% Mg", "family": "dipole layers between amorphous silica and largely crystalline hafnia", "design": {"dopant": "Mg", "codopant": "Ge", "share": 75}, "added_cations_1e14_per_cm2": {"Ge": 5.44, "Mg": 1.81}, "method": "Learned potentials made this structure. NEP89 quenched the two films, and PET-MAD relaxed them, and then, with every mass set to 25 u, melted the middle of the stack at 5000 K, held it at 3200 K for 4.5 ps, cooled it to 1400 K in 9 ps and then to 100 K, and relaxed it. r²SCAN at 500 eV (PAW, Γ point, dipole correction) then relaxed it for up to 12 steps, towards 0.12 eV/Å. Atoms tagged 0 stayed where the potentials put them, and those tagged 2 moved as one body. The undoped stacks' and crystalline oxides' values were calculated beforehand in the DFT code, with the same PAW files. A threshold shift is the vacuum step of a blank, which is the same stack with a layer of HfO₂, less this stack's.", "check_against_measurements": "This method missed its check: for six elements, differences between mean shifts were 0.32 V off, where 0.25 was allowed and predicting no change gives 0.44. That supports a large change's direction, and not its size. The other quantities are unchecked. No measured shift was compared for Ge.", "limits": "There is no silicon channel, gate metal or fixed charge, and the layer was put at the interface by hand. The potentials have no explicit long-range electrostatics. PET-MAD's energies favour large dipoles more than r²SCAN's do, so it probably exaggerates differences between layers. The slab's free faces can set its gap. The melt's height is fixed by an assumed volume for each oxide, which the added thickness mostly repeats.", "note": "This is one small glass. Its step scatters from glass to glass by 0.6 to 1.2 V, depending on the layer, so only the mean of many is a prediction. A state's shares are as the DFT code divides it among the atoms, and another division would give other shares.", "zero_of_the_shifts": "The blank only adds HfO₂ to HfO₂, which should shift nothing, yet its vacuum step lies 0.26 ± 0.05 V from that of the stack with no layer, for an unknown cause. So the zero of these shifts is unsure by about that much, and those from the blank were mostly more negative than the measured ones. This layer's mean shift is negative from the blank and positive from the stack with no layer, so the calculation doesn't show which way it moves a threshold.", "threshold_shift_of_all_cells_V": {"mean": -0.193, "standard_error": 0.07, "cells": 127, "mean_from_the_stack_with_no_layer": 0.063}, "r2SCAN": {"vacuum_step_hafnia_less_silica_eV": -0.661, "slab_gap_eV": 4.086, "highest_filled_state_shares": {"Si": 0.0, "O": 0.96, "Hf": 0.04, "Ge": 0.0, "Mg": 0.0}, "lowest_empty_state_shares": {"Si": 0.07, "O": 0.6, "Hf": 0.15, "Ge": 0.15, "Mg": 0.02}, "threshold_shift_V": -1.18, "largest_force_left_eV_per_angstrom": 0.095, "dopants": {"Ge": {"effective_coordination_number": 4.07, "oxygen_bond_angstrom": 1.758, "share_of_its_oxygens_on_Si": 0.33, "share_of_its_oxygens_on_Hf": 0.57}, "Mg": {"effective_coordination_number": 4.42, "oxygen_bond_angstrom": 2.007, "share_of_its_oxygens_on_Si": 0.44, "share_of_its_oxygens_on_Hf": 0.78}}, "Si_O_Si_bridges": 42, "oxygens_on_one_Si": 12, "O_O_bonds": 0}, "structure_from_the_learned_potentials": {"cell_angstrom": [10.5, 10.5, 29.0], "elements": "Si O O O O Si Si O O O Si O Si O O Si Si O Si Si O O O O O O O Si O O Si O O O O O O O Si O Si Si O O Si O Si O O O O Si O O O O Si O O O Si O O Si O O Si O O Si Si Si O O O O Hf O O Hf Hf O O O O O Hf O O O O O Hf O O O Hf O O O O O O Hf O O Hf Hf Hf O O O O O Hf O O Hf Hf Hf O O Hf O O Hf O O O O Hf Hf O O Hf O Hf O Hf Hf O Hf Hf O Ge O O O O O Ge O O Mg O Ge O O O O O Ge Mg Ge Ge O", "tags": "1111101001001000110101010100110100111100100110101001001000011110010110111121112112111211121211222122111121221212211111122222212121221122221222221111111111111111111111", "positions_angstrom": [[0.681, 0.78, 11.279], [8.411, 8.514, 10.406], [3.166, 10.014, 14.543], [0.858, 2.4, 15.145], [9.033, 6.114, 13.738], [1.683, 9.349, 6.146], [9.049, 7.122, 9.752], [3.358, 4.165, 8.742], [4.925, 0.256, 5.904], [9.259, 1.499, 13.683], [9.61, 0.079, 6.33], [5.833, 0.377, 8.37], [3.868, 2.489, 11.687], [0.012, 7.313, 9.022], [5.95, 8.423, 5.574], [5.747, 9.278, 8.64], [8.208, 3.038, 9.969], [2.674, 2.995, 12.578], [7.364, 8.308, 6.418], [6.222, 4.583, 11.112], [2.105, 6.207, 7.989], [0.662, 2.349, 10.938], [8.967, 1.576, 6.152], [1.096, 0.679, 12.858], [4.511, 8.769, 7.695], [5.369, 8.64, 10.112], [7.072, 8.589, 8.002], [4.584, 9.181, 6.101], [6.838, 3.874, 9.815], [4.467, 1.082, 12.349], [1.116, 0.447, 8.451], [8.188, 2.245, 11.353], [8.209, 4.13, 6.842], [3.106, 8.949, 5.423], [9.358, 8.743, 12.968], [1.142, 7.518, 13.987], [5.98, 6.126, 10.712], [7.515, 10.452, 12.298], [8.014, 2.541, 7.074], [8.266, 6.064, 8.743], [7.899, 1.496, 12.77], [0.682, 6.831, 7.618], [0.907, 7.991, 6.54], [1.944, 8.288, 16.359], [8.712, 9.513, 11.688], [1.533, 2.036, 8.436], [0.26, 1.178, 14.222], [8.243, 2.182, 8.646], [1.493, 4.928, 10.345], [2.145, 10.183, 7.458], [6.48, 2.259, 6.667], [3.317, 8.831, 15.637], [10.131, 0.107, 7.888], [10.202, 5.732, 6.962], [9.526, 3.992, 9.903], [7.892, 6.78, 6.249], [8.597, 5.654, 7.193], [3.987, 2.076, 7.476], [8.492, 9.428, 6.011], [9.268, 6.36, 11.151], [0.342, 3.896, 10.833], [3.542, 6.604, 10.076], [1.428, 0.042, 10.017], [5.31, 1.259, 7.108], [0.48, 10.253, 5.452], [3.55, 2.058, 10.143], [3.064, 2.584, 8.674], [9.742, 0.097, 11.118], [4.468, 7.387, 12.391], [2.675, 5.5, 9.309], [4.836, 7.255, 10.799], [8.848, 5.383, 12.335], [3.795, 7.327, 15.047], [3.997, 2.507, 19.251], [2.128, 9.325, 21.763], [9.47, 0.19, 17.809], [6.117, 3.412, 15.134], [0.41, 5.424, 20.0], [9.127, 9.325, 21.762], [2.052, 6.243, 15.798], [0.43, 3.802, 17.034], [3.879, 8.999, 23.576], [9.448, 5.431, 17.609], [3.285, 8.082, 19.002], [0.514, 7.916, 19.028], [2.124, 1.352, 21.562], [9.025, 1.304, 19.324], [1.864, 10.454, 17.884], [0.224, 10.258, 15.092], [5.628, 4.073, 21.762], [5.376, 0.417, 17.861], [9.128, 4.077, 21.765], [2.092, 6.67, 19.498], [5.949, 8.406, 18.869], [3.877, 1.306, 23.516], [0.376, 6.558, 23.526], [3.879, 10.438, 22.045], [9.771, 7.996, 15.906], [7.378, 6.557, 23.521], [2.129, 4.077, 21.76], [4.425, 9.088, 16.743], [7.378, 0.236, 19.929], [8.688, 8.179, 18.508], [5.735, 1.491, 19.536], [0.38, 3.747, 23.575], [7.829, 4.342, 15.819], [5.627, 7.852, 23.152], [0.377, 10.44, 22.046], [8.791, 6.12, 15.765], [7.376, 3.747, 23.577], [0.367, 0.642, 19.981], [0.377, 9.0, 23.575], [9.125, 1.353, 21.565], [3.621, 5.265, 19.728], [3.64, 4.129, 18.103], [6.907, 1.978, 16.394], [3.964, 0.004, 19.841], [9.33, 6.537, 19.456], [7.564, 4.18, 17.987], [9.127, 7.853, 23.152], [9.129, 6.604, 21.568], [3.879, 6.557, 23.524], [5.627, 2.601, 23.151], [5.625, 1.352, 21.565], [0.377, 1.307, 23.518], [2.199, 1.221, 19.31], [7.376, 8.998, 23.576], [0.342, 5.217, 15.414], [5.625, 6.6, 21.568], [7.418, 9.532, 16.517], [9.128, 2.602, 23.151], [2.127, 7.854, 23.156], [10.249, 4.414, 12.317], [7.275, 2.695, 19.298], [0.378, 5.192, 22.053], [5.629, 9.323, 21.76], [3.878, 5.19, 22.05], [7.378, 1.306, 23.522], [0.253, 9.261, 17.541], [7.378, 5.189, 22.05], [2.126, 6.604, 21.571], [2.128, 2.602, 23.148], [7.379, 10.44, 22.048], [3.877, 3.748, 23.576], [4.45, 9.26, 18.527], [4.294, 2.256, 14.937], [1.771, 2.927, 18.208], [7.434, 4.677, 12.215], [7.661, 5.386, 19.612], [5.559, 4.122, 17.374], [7.177, 8.247, 17.662], [6.808, 2.337, 13.601], [5.377, 5.101, 14.193], [0.714, 5.737, 13.396], [2.951, 4.387, 16.129], [10.4, 8.662, 14.368], [9.417, 2.949, 18.0], [1.764, 5.634, 17.737], [4.962, 3.749, 11.629], [7.154, 6.776, 16.701], [2.611, 5.418, 13.799], [4.191, 6.224, 13.678], [2.659, 3.339, 14.464], [4.398, 0.728, 14.052], [6.332, 0.351, 16.339], [5.796, 10.44, 14.716]]}, "structure_after_r2SCAN": {"cell_angstrom": [10.5, 10.5, 29.0], "elements": "Si O O O O Si Si O O O Si O Si O O Si Si O Si Si O O O O O O O Si O O Si O O O O O O O Si O Si Si O O Si O Si O O O O Si O O O O Si O O O Si O O Si O O Si O O Si Si Si O O O O Hf O O Hf Hf O O O O O Hf O O O O O Hf O O O Hf O O O O O O Hf O O Hf Hf Hf O O O O O Hf O O Hf Hf Hf O O Hf O O Hf O O O O Hf Hf O O Hf O Hf O Hf Hf O Hf Hf O Ge O O O O O Ge O O Mg O Ge O O O O O Ge Mg Ge Ge O", "tags": "1111101001001000110101010100110100111100100110101001001000011110010110111121112112111211121211222122111121221212211111122222212121221122221222221111111111111111111111", "positions_angstrom": [[0.74, 0.76, 11.254], [8.423, 8.49, 10.419], [3.338, 9.998, 14.46], [0.992, 2.367, 15.092], [9.142, 6.132, 13.691], [1.683, 9.349, 6.146], [9.057, 7.112, 9.753], [3.358, 4.165, 8.742], [4.925, 0.256, 5.904], [9.365, 1.463, 13.66], [9.61, 0.079, 6.33], [5.833, 0.377, 8.37], [3.939, 2.476, 11.651], [0.012, 7.313, 9.022], [5.95, 8.423, 5.574], [5.747, 9.278, 8.64], [8.259, 3.037, 9.963], [2.731, 2.958, 12.534], [7.364, 8.308, 6.418], [6.266, 4.594, 11.086], [2.105, 6.207, 7.989], [0.702, 2.328, 10.911], [8.967, 1.576, 6.152], [1.189, 0.649, 12.813], [4.511, 8.769, 7.695], [5.384, 8.646, 10.104], [7.072, 8.589, 8.002], [4.584, 9.181, 6.101], [6.881, 3.854, 9.812], [4.59, 1.095, 12.294], [1.116, 0.447, 8.451], [8.308, 2.253, 11.344], [8.209, 4.13, 6.842], [3.106, 8.949, 5.423], [9.444, 8.743, 12.949], [1.274, 7.503, 13.878], [6.015, 6.118, 10.624], [7.592, 10.459, 12.267], [8.014, 2.541, 7.074], [8.266, 6.064, 8.743], [8.001, 1.489, 12.751], [0.682, 6.831, 7.618], [0.907, 7.991, 6.54], [2.103, 8.274, 16.261], [8.776, 9.502, 11.678], [1.533, 2.036, 8.436], [0.372, 1.147, 14.185], [8.243, 2.182, 8.646], [1.51, 4.932, 10.356], [2.145, 10.183, 7.458], [6.48, 2.259, 6.667], [3.482, 8.815, 15.556], [10.131, 0.107, 7.888], [10.202, 5.732, 6.962], [9.58, 3.982, 9.849], [7.892, 6.78, 6.249], [8.597, 5.654, 7.193], [3.987, 2.076, 7.476], [8.492, 9.428, 6.011], [9.345, 6.335, 11.125], [0.37, 3.87, 10.812], [3.555, 6.598, 10.072], [1.484, 0.023, 9.992], [5.31, 1.259, 7.108], [0.48, 10.253, 5.452], [3.592, 2.044, 10.116], [3.064, 2.584, 8.674], [9.808, 0.068, 11.079], [4.58, 7.376, 12.356], [2.675, 5.5, 9.309], [4.873, 7.243, 10.761], [8.914, 5.376, 12.317], [3.948, 7.304, 14.979], [4.246, 2.459, 19.104], [2.398, 9.287, 21.636], [9.681, 0.186, 17.674], [6.271, 3.408, 15.127], [0.666, 5.38, 19.875], [9.396, 9.287, 21.634], [2.197, 6.233, 15.697], [0.648, 3.769, 16.934], [4.148, 8.961, 23.449], [9.686, 5.388, 17.518], [3.535, 8.045, 18.888], [0.76, 7.887, 18.962], [2.394, 1.314, 21.434], [9.272, 1.278, 19.207], [2.107, 10.432, 17.755], [0.374, 10.227, 15.04], [5.897, 4.035, 21.634], [5.636, 0.364, 17.739], [9.398, 4.039, 21.638], [2.345, 6.638, 19.383], [6.184, 8.384, 18.776], [4.147, 1.268, 23.389], [0.646, 6.52, 23.399], [4.149, 10.4, 21.918], [9.964, 7.95, 15.849], [7.647, 6.519, 23.394], [2.398, 4.039, 21.633], [4.613, 9.055, 16.633], [7.639, 0.208, 19.794], [8.943, 8.173, 18.42], [5.989, 1.45, 19.413], [0.65, 3.709, 23.448], [8.023, 4.31, 15.733], [5.897, 7.814, 23.024], [0.646, 10.402, 21.919], [8.982, 6.088, 15.706], [7.646, 3.709, 23.45], [0.619, 0.563, 19.839], [0.646, 8.962, 23.448], [9.395, 1.315, 21.438], [3.861, 5.22, 19.589], [3.85, 4.077, 17.986], [7.147, 1.923, 16.274], [4.209, -0.03, 19.717], [9.596, 6.51, 19.35], [7.799, 4.164, 17.906], [9.396, 7.815, 23.025], [9.398, 6.566, 21.44], [4.148, 6.519, 23.396], [5.896, 2.563, 23.024], [5.895, 1.314, 21.438], [0.647, 1.269, 23.391], [2.45, 1.183, 19.186], [7.645, 8.96, 23.449], [0.513, 5.177, 15.3], [5.895, 6.562, 21.441], [7.623, 9.432, 16.355], [9.397, 2.564, 23.024], [2.396, 7.816, 23.028], [10.286, 4.376, 12.294], [7.501, 2.672, 19.188], [0.647, 5.154, 21.925], [5.898, 9.285, 21.632], [4.148, 5.152, 21.923], [7.648, 1.268, 23.395], [0.468, 9.248, 17.481], [7.648, 5.151, 21.923], [2.396, 6.566, 21.444], [2.397, 2.564, 23.02], [7.648, 10.402, 21.921], [4.147, 3.71, 23.448], [4.69, 9.23, 18.407], [4.445, 2.232, 14.894], [1.994, 2.89, 18.102], [7.483, 4.71, 12.179], [7.923, 5.351, 19.528], [5.774, 4.055, 17.241], [7.422, 8.217, 17.588], [6.913, 2.346, 13.548], [5.539, 5.096, 14.153], [0.864, 5.718, 13.279], [3.121, 4.36, 16.026], [10.542, 8.639, 14.306], [9.641, 2.929, 17.906], [1.96, 5.621, 17.622], [4.995, 3.77, 11.593], [7.37, 6.692, 16.712], [2.764, 5.399, 13.708], [4.343, 6.197, 13.628], [2.804, 3.3, 14.405], [4.57, 0.717, 13.996], [6.582, 0.297, 16.215], [5.98, 10.414, 14.609]]}, "run_times": ["melt and quench of 2 cells with the learned potential PET-MAD, 64 runs (166 atoms): 1,960 to 6,501 s each on 4 vCPUs (AMD EPYC, Intel Xeon).", "r²SCAN relaxation, 128 runs (166 atoms): 92 to 930 s each on 16 vCPUs (AMD EPYC, Intel Xeon).", "HSE06 single point, 4 runs (166 atoms): 463 to 975 s each on 16 vCPUs (AMD EPYC, Intel Xeon)."]}